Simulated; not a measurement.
{"formula": "Cu2InGaTe2Se2", "space_group": "C2", "property": "point defect", "of": {"defect": "Cu vacancy", "site": ["Cu", "2b", 0, 0.2748, 0.5]}, "method": {"name": "r²SCAN+rVV10 supercell at one k-point, searched from several starting structures in PBEsol, corrected for its size, and set against HSE06's band edges", "program": "VASP 6.6.1, with our DFT code for the band edges and the permittivity, and pydefect 0.10.1 for the correction", "known_error": "This sort of defect wasn't checked systematically, but donors' levels deeper than 0.1 eV were 0.4 eV from measured ones on average, and anion vacancies' 0.6 eV; formation energies were 0.5 eV off for Schottky and Frenkel pairs, nearly all in halides, and a like calculation of neutral oxygen vacancies was 0.8 eV off."}, "notes": ["The remaining notes are on the crystal's structure and ground state.", "r²SCAN+rVV10 puts Cu's and Ag's filled d levels too high, so such a compound's gap is typically 0.6 to 1.1 eV too narrow, and can close.", "With spin–orbit coupling a gap in r²SCAN+rVV10 is usually too narrow, so it needn't be nearer the real one than the gap without."], "caution": "Some of these results are doubtful; see the notes after them.", "values": {"host_band_gap_eV": 0.97, "stable_charges": [0, -1], "transition_levels": [{"charges": "0/-1", "above_valence_band_eV": 0.03, "below_conduction_band_eV": 0.94, "kind": "shallow acceptor"}], "formation_energy_with_fermi_level_at_valence_band_top_eV": {"0": 0.34, "-1": 0.37}, "formation_energy_with_fermi_level_in_mid_gap_eV": -0.12, "growth_for_these_energies": {"favours_the_defect": "most", "chemical_potentials_from_elements_at_0_K_eV": {"Cu": -0.25}, "in_equilibrium_with": ["the phases into which the crystal would decompose, in its place", "elemental Te", "solid CuInTe₂ from the Materials Project", "solid CuIn₅Te₈ from the Materials Project"]}, "opposite_growth": {"chemical_potentials_from_elements_at_0_K_eV": {"Cu": 0.0}, "in_equilibrium_with": ["the phases into which the crystal would decompose, in its place", "elemental Cu"], "adds_to_formation_energy_eV": 0.25}}, "structure": {"cell": {"a": 8.336, "b": 11.744, "c": 5.893, "beta": 134.89}, "sites": [["Cu", "2a", 0, 0, 0], ["Cu", "2b", 0, 0.2748, 0.5], ["In", "2a", 0, 0.5055, 0], ["Ga", "2b", 0, 0.769, 0.5], ["Te", "4c", 0.2236, 0.1433, 0.9858], ["Se", "4c", 0.2354, 0.8826, 0.4725]], "relaxed_in": "r²SCAN+rVV10", "starting_structure": "a calculated one from the Materials Project"}, "ground_state": {"method": "r²SCAN+rVV10", "program": "our DFT code", "energy_above_hull_meV_per_atom": 34, "magnetic_order": "none"}, "notes_on_the_results": {"notes": ["Charges from +1 to −1 were calculated, in a supercell of 48 atoms whose images lie 11.0 Å apart. There, at one mean-value k-point, away from Γ, VASP relaxed seven defect structures with PBEsol, and then, with r²SCAN+rVV10, the best at each charge that the defect held. A relaxation stops, often at its first step in the second functional, once it is predicted to gain under 4 meV more in the first or 8 meV in the second, and that gain is counted. One that runs out of steps may have up to 50 meV left. The size correction (after Kumagai and Oba) uses a static permittivity of 12.0 to 12.6 by axis, from our DFT code's perturbation theory with r²SCAN. That functional gives this crystal a direct gap of only 0.38 eV, so the permittivity is a rough one, from a coarse k-mesh that avoids the points of high symmetry. Of two sites it is on the one that is lowest at a charge of −1, by 0.01 eV in PBEsol. Its other charges were started only there, and on another site its levels may differ.", "Aligned by the mean electrostatic potential, HSE06's valence-band top lies 0.43 eV below r²SCAN+rVV10's, and its conduction-band bottom 0.20 eV above r²SCAN+rVV10's, whose gap is 0.35 eV with the supercell's settings. These values leave out spin–orbit coupling, which narrows the ground state's gap by 0.11 eV. Unless it is said below, a deep level stays put while those edges move, so its depth changes by that edge's shift.", "The level (0/−1) is shallow: no deeper state of its hole was found by a search that began in PBEsol, and a hydrogen-like model with a calculated band mass of 0.35 free-electron masses binds it by roughly 0.031 eV.", "At a charge of −1, its 2 nearest Se (at first 2.45 Å away) move by under 0.05 Å on average, and its 2 nearest Te (at first 2.55 Å away) move about 0.2 Å inwards.", "These energies put the crystal 34 meV per atom above its competing phases of other formulas, so it is taken as level with them, which narrows the chemical potentials' range or fixes them.", "With the Fermi level less than 0.60 eV below the conduction-band bottom its energy is below zero, so it would form until it had pushed the Fermi level back."]}, "run_times": {"this_property": ["Our DFT code, r²SCAN single point, 2 runs (8 atoms): 21 s (48 k-points) and 23 s (200 k-points) on 4 vCPUs.", "Our DFT code, r²SCAN single point with band energies (8 atoms, 128 k-points, bands at 180 k-points): 18 s on 16 vCPUs (AMD EPYC).", "Our DFT code, r²SCAN single point with band energies, 2 runs (8 atoms): 15 s (128 k-points, bands at 5 k-points) and 19 s (112 k-points, bands at 4 k-points) on 4 vCPUs.", "Our DFT code, HSE06 single point with band energies (8 atoms, 75 k-points, bands at 2 k-points): 2.3 min on 16 vCPUs (AMD EPYC).", "Our DFT code, HSE06 single point (8 atoms, 75 k-points): 77 s on 16 vCPUs (AMD EPYC).", "Our DFT code, r²SCAN DFPT permittivity and Born charges with their ground state (8 atoms, 45 k-points): 8.3 min on 4 vCPUs (Intel Xeon 6975P-C).", "Our DFT code, r²SCAN DFPT Γ-point phonons with their ground state (8 atoms, 45 k-points): 45 min on 4 vCPUs (Intel Xeon 6975P-C).", "pydefect, finite-size charge corrections, 6 runs: 2 to 3 s each on 4 vCPUs, summing to 15 s.", "Its runs, timed or not, include those on the perfect crystal, and any on an element, but not those behind its hull of competing phases."]}}